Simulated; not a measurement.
{"material": "amorphous Si₅₂B₂₄P₁₇Zn₇ oxide", "nominal_atomic_percent": {"B": 8.29, "O": 65.46, "P": 5.87, "Si": 17.96, "Zn": 2.42}, "how_its_cells_were_made": "The learned potential PET-MAD-S 1.6 cooled 6 melts of about 99 atoms (starting temperature 3800 to 4500 K) at 110 to 120 K/ps, with its pressure corrected to DFT's, to 45% of their starting temperature, and then to 300 K in a few ps. VASP, in r²SCAN+rVV10 without spin, then relaxed each glass's atoms and volume at 0 K. Springs kept the hot anions from pairing. So fast a quench leaves more disorder than a real glass has, and the composition may really crystallise or unmix.", "cell": "Number 1 of 6. One cell's values scatter about the glass's.", "atoms_in_the_cell": {"B": 8, "O": 65, "P": 6, "Si": 18, "Zn": 2}, "structure": {"method": "A learned potential's quench, last relaxed in r²SCAN+rVV10 by our DFT code.", "cubic_cell_side_angstrom": 11.448, "positions_angstrom": {"B": [[4.7, 6.03, 8.47], [11.12, 3.31, 0.27], [10.89, 10.28, 0.02], [5.05, 5.69, 10.95], [2.49, 10.93, 0.08], [3.89, 3.22, 5.44], [9.9, 5.1, 7.73], [0.39, 3.35, 7.42]], "O": [[5.28, 6.55, 0.61], [10.31, 3.57, 10.6], [2.91, 7.5, 6.28], [11.27, 9.34, 8.67], [5.99, 2.54, 1.31], [11.37, 11.3, 5.63], [10.69, 0.26, 8.19], [4.44, 9.4, 7.45], [5.13, 6.26, 9.75], [5.81, 9.38, 2.81], [11.24, 11.07, 1.12], [10.15, 4.12, 4.78], [10.4, 9.56, 3.87], [4.97, 4.73, 2.31], [5.98, 0.4, 3.78], [7.93, 3.59, 5.97], [3.81, 5.04, 8.16], [8.81, 8.0, 2.23], [2.36, 0.83, 11.2], [10.65, 0.71, 3.21], [4.97, 1.08, 10.89], [9.21, 5.6, 6.66], [2.32, 10.97, 7.47], [7.83, 4.14, 10.06], [9.4, 5.64, 2.6], [10.31, 10.87, 10.42], [2.11, 9.98, 10.7], [3.74, 2.84, 6.76], [0.43, 2.11, 6.88], [3.28, 4.3, 4.9], [6.88, 6.37, 2.48], [4.81, 4.38, 11.21], [11.2, 6.9, 1.52], [1.45, 8.53, 1.85], [7.99, 5.53, 4.52], [3.32, 2.58, 9.28], [10.65, 3.98, 7.59], [11.09, 4.42, 1.28], [11.08, 8.93, 0.15], [3.33, 2.86, 1.31], [3.31, 9.19, 3.58], [8.31, 7.96, 4.49], [10.44, 2.07, 1.03], [8.77, 10.06, 8.53], [1.02, 3.05, 11.39], [4.66, 0.37, 8.43], [4.55, 7.07, 2.95], [9.37, 5.82, 0.09], [6.6, 11.41, 1.26], [1.44, 7.15, 11.1], [8.12, 10.46, 3.2], [1.28, 10.62, 3.49], [5.21, 8.26, 5.2], [2.93, 10.67, 1.4], [5.16, 6.87, 7.49], [8.23, 2.23, 8.23], [4.42, 0.03, 5.84], [5.85, 2.69, 9.06], [9.38, 1.35, 6.12], [4.72, 2.42, 4.68], [7.53, 1.62, 10.79], [1.54, 4.0, 7.81], [1.22, 1.5, 2.0], [9.68, 5.64, 8.96], [6.71, 1.33, 6.16]], "P": [[8.93, 4.67, 5.38], [10.26, 5.68, 1.36], [0.69, 7.89, 0.65], [10.16, 10.35, 8.86], [5.45, 6.18, 2.1], [11.2, 1.03, 1.81]], "Si": [[8.05, 2.09, 6.62], [3.09, 3.59, 8.04], [11.27, 10.87, 4.11], [3.89, 10.94, 7.29], [9.31, 4.77, 10.26], [6.61, 10.8, 2.76], [2.06, 2.1, 0.68], [8.91, 9.07, 3.45], [5.45, 1.06, 5.16], [4.66, 1.63, 9.39], [10.82, 0.91, 6.71], [7.4, 2.65, 9.54], [6.31, 1.24, 0.35], [4.4, 8.03, 6.62], [4.76, 3.55, 1.17], [8.3, 6.73, 3.33], [4.76, 8.55, 3.7], [2.25, 9.78, 2.54]], "Zn": [[1.58, 10.08, 8.9], [2.93, 5.8, 5.76]]}}, "density": {"method": "The volume that VASP's r²SCAN+rVV10 gave after the learned potential's quench.", "known_error": "It was 4% from the measured density (root mean square) in 45 oxide glasses and dense films.", "g_per_cm3": 2.16}, "thermal_conductivity": {"method": "Calculated by the harmonic theory of Allen and Feldman, in r²SCAN+rVV10 without spin, by our plane-wave PAW DFT code. That relaxed the cell's atoms again at its volume, to 0.003 eV/Å, and found its force constants by perturbation theory, at 500 eV and Γ. They were interpolated to 4×4×4 wavevectors, with the long-ranged forces of the Born charges. A mode's diffusivity sums its couplings to the others by the heat flux, and we gave that sum's delta function a Gaussian's standard deviation of 1.6 meV, which is four spacings of the lower half of the modes. The modes have Bose–Einstein statistics, and the structure is frozen at every temperature. Anharmonicity, the long free paths of sound waves, any electrons' heat and a film's interfaces are left out.", "known_error": "It usually reads low, and it failed its check on films. For about 55 bulk oxide glasses at room temperature, it gave a median 0.8 of the measured value, and 0.65 to 1.1 for eight in ten. About a quarter of those were measured as diffusivities, which we multiplied by our own heat capacities. For 19 oxide and nitride films the median was 0.8 too, but that range was 0.5 to 1.6, and it predicted the changes between one laboratory's films no better than assuming none. In–Zn and In–Ga–Zn oxides read 0.45 to 0.75, and no oxide of Hf or Zr could be checked. Other temperatures are nearly unchecked, and the cold values can be much lower still, as Si₃N₄'s was at 100 K.", "at_300_k_w_per_m_k": 0.709, "along_x_y_and_z_at_300_k_w_per_m_k": [0.572, 0.822, 0.734], "by_temperature_w_per_m_k": {"100 K": 0.364, "150 K": 0.494, "200 K": 0.588, "250 K": 0.657, "300 K": 0.709, "400 K": 0.783, "500 K": 0.83, "600 K": 0.861}}, "dielectric_response": {"method": "Perturbation theory in r²SCAN+rVV10 by our DFT code, on a shifted 2×2×2 mesh, with the ions' part from the harmonic modes at Γ. One soft mode can dominate that part in a cell.", "known_error": "These weren't themselves checked against measurements. In 356 oxide cells both constants were a median 2% above those of a method in VASP, whose static constant erred by about 25% against measured oxides. That one was 1.6 to 1.8 times too high for five of nine films with much La or Zr, and only 0.4 to 0.6 of the four highest measured constants, those of Nb₂O₅, SrTa₂O₆, LaLuO₃ and a bismuth borate.", "electronic_dielectric_constant": 2.12, "static_dielectric_constant": 3.87, "mean_born_charges_e": {"B": 2.26, "O": -1.54, "P": 3.44, "Si": 3.23, "Zn": 1.65}}, "run_times": ["r²SCAN+rVV10 relaxation, perturbation theory with a field and Allen–Feldman sums in our DFT code (99 atoms): 414 s on 16 vCPUs (AMD EPYC)."]}